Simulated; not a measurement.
{"formula": "Pu2BrF4", "space_group": "R-3m", "property": "optical response and colour of a metal", "method": {"name": "r²SCAN+U (U = 1 eV on Pu)", "program": "dft", "known_error": "In our tests on 21 metals, its reflectance near 633 nm missed the measured one by 4 percentage points in the median, but by 19 to 28 in copper, TiN and AuAl₂, and in an earlier test by 38 in VN."}, "notes": ["The spectrum is that of independent particles, without local fields or spin–orbit coupling. The free electrons' damping isn't calculated, but taken as 0.1 eV. The transitions between bands are smeared by 0.1 eV, and their lifetimes, which would smooth peaks and dips, are left out.", "A reflectance is a flat surface's at normal incidence, and the colour is that of its mirror reflection in daylight. They and ε are means over polarisations. The film is free-standing and has that mean ε, and the sunlight is AM1.5G. The sphere is far smaller than the wavelength, and a value for a range is a mean over photon energy.", "The lowest plasmon is taken as the first energy at which ε₁ rises through zero with an ε₂ under 2, or under 5 if that zero is sharp. The strongest peak of energy loss can lie far higher.", "The remaining notes are on the crystal's structure and ground state.", "The ground state's moments on plutonium are the spins alone, without the orbital moments that spin–orbit coupling brings. The real moments on plutonium, and their order, may be quite different, and in many such metals they vanish.", "r²SCAN+U can choose the wrong magnetic order, or give one to a crystal that really has none."], "caution": "The crystal's structure or ground state is in some doubt; see the notes after the results.", "structure": {"cell": {"a": 4.178, "c": 24.152}, "sites": [["Pu", "6c", 0, 0, 0.2371], ["Br", "3a", 0, 0, 0], ["F", "6c", 0, 0, 0.1372], ["F", "6c", 0, 0, 0.4254]], "relaxed_in": "r²SCAN+U (U = 1 eV on Pu)", "starting_structure": "a calculated one from the Alexandria database"}, "values": {"unscreened_plasma_energy_of_free_electrons_eV": 0.37, "polarisation_of_plasmon_and_onset": "along c", "lowest_plasmon_eV": 0.56, "interband_onset_eV": null, "width_of_clear_window_above_plasmon_eV": 2.41, "reflectance_percent": {"450 nm": 12, "550 nm": 11, "633 nm": 11, "650 nm": 11}, "permittivity_at_633_nm": {"ε1": 3.9, "ε2": 0.2}, "interband_ε2": {"0.5 eV": 0.0, "0.75 eV": 0.03, "1 eV": 0.2, "1.25 eV": 0.12, "1.5 eV": 0.07, "2 eV": 0.22, "3 eV": 0.87, "5 eV": 0.93}, "colour_CIELAB": {"L*": 40, "a*": 1, "b*": -3, "C*": 3}, "sunlight_absorbed_by_an_opaque_piece_percent": 89, "daylight_through_a_10_nm_film_percent": 94, "width_of_hyperbolic_range_eV": null, "absorption_of_a_small_sphere_in_water_um2_per_um3": {"400 to 700 nm": 1.8, "700 to 1350 nm": 0.34}, "mean_interband_ε2_from_800_to_2500_nm": 0.1}, "ground_state": {"method": "r²SCAN+U", "program": "dft", "energy_above_hull_meV_per_atom": 0, "magnetic_order": "ferromagnetic", "kind_of_order_is_decided_in_this_method": false}, "notes_on_the_results": {"notes": ["The free electrons' plasma energy is 0.37 eV (0.2 across c and 0.6 along c). The plasmon is given for light polarised along c, where the crystal conducts best. With the transitions between bands, the lowest plasmon lies at 0.56 eV, where that polarisation's ε₁ rises through zero and ε₂, with the free electrons' part, is 0.19. By axis, the lowest plasmons are: 0.37 eV across c and 0.56 eV along c.", "Up to 8 eV, the mean ε₂ of the transitions between bands has local peaks of 0.20 at 1.0 eV, 1.6 at 3.4 eV and 5.0 at 7.8 eV. For light polarised along c, the ε₂ of the transitions between bands is already over 1 at 0.3 eV, the lowest energy that is looked at, so no onset is given. But it falls under 1 higher up. Counting only energies below 5 eV, it stays there longest from 0.32 eV, and that stretch ends at 2.97 eV. It stays under 1 from the plasmon up to 2.97 eV, which is a clear window of 2.41 eV.", "Between 0.5 and 5 eV, a small sphere of it in water absorbs with its most prominent peak at 3.44 eV, where its cross-section for each volume is 11 μm² per μm³ and ε is 2.7 + 2.4i for the polarisation that absorbs most. The sphere's plasmon needs ε₁ near −3.5 and a small ε₂.", "From 0.3 eV, the lowest energy that is looked at, to 0.59 eV the crystal is hyperbolic: ε₁ is negative for one polarisation and positive for another, and in both larger in size than ε₂. The loss matters least at 0.43 eV, where ε is 1.4 + 0.06i across c and −3.2 + 0.43i along c. Its upper end is set by the negative ε₁, and just beyond it ε is 0.00 + 0.11i at 28° from c.", "These are the figures of the magnetic order that is given, and can change much with that order. The plasma energy and colour can be far off if the moments are false. Correlation, which makes the electrons of a narrow f band heavier, is left out, so the real plasma energies are probably lower. Its magnetic order, with its orbitals, has less symmetry than the structure, and so adds to any difference between polarisations. Domains, or warmth, would average that part out. r²SCAN+U misplaces the f levels of Pu, so the transitions from or to them are unreliable.", "The order of its spins splits polarisations that the structure makes alike, so its contrast between polarisations and any hyperbolic range may owe something to that order, and aren't given as values.", "The remaining notes are on the crystal's structure and ground state.", "The lowest calculated mixture of competing phases rests on the fitted energy of Pu, with which that metal's compounds can be off by 1 eV for each of its atoms. Alloys and other metal-rich compounds of Pu are left out in r²SCAN+U, and one of them might lower the mixture.", "The magnetic order is undecided, since the lowest states are too close to rank with confidence.", "In its magnetic order, a distortion strains the crystal by up to 0.9% and shifts atoms by up to 0.05 Å, which is averaged out in the structure that is given.", "The crystal comes out as a metal with its U, which suits insulators: a U favours moments, and an order of charges or orbitals that would open a gap can be missed."]}, "run_times": {"this_property": ["r²SCAN+U single point with independent-particle optics (7 atoms, 720 k-points, 61 empty bands, k·p interpolation between the k-points, spin-polarised): 23 min on 16 vCPUs (Intel Xeon)."]}}